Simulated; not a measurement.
{"formula": "Sr2TbRuO6", "space_group": "P2_1/c", "property": "Bader charges", "method": {"name": "r²SCAN, with Bader's analysis of the density", "program": "our DFT code", "known_error": "In our tests on ten compounds of lanthanides with 4f in the core, our DFT code's charge on the lanthanide was 0.03 to 0.08 e higher than VASP's, and no other element's differed by more."}, "notes": ["A Bader charge is not an oxidation state: in a salt it's usually smaller, and in an alloy it also counts how the atoms share the space.", "Our own script averages the atoms' charges, and gives any maximum of the density on a bond between two like atoms of a non-metal or metalloid to those atoms.", "The remaining notes are on the crystal's structure and ground state.", "Tb is calculated as trivalent, with its 4f electrons held in the core, so their moment and levels are left out. Its PAW file is pslibrary's, regenerated with an added f projector that was set by agreement with VASP.", "Tb's filled 4f level can really lie above the anions' bands, and narrow the gap greatly.", "r²SCAN can choose the wrong magnetic order, or give one to a crystal that really has none."], "caution": "The crystal's structure or ground state is in some doubt; see the notes after the results.", "structure": {"cell": {"a": 5.777, "b": 5.828, "c": 9.99, "beta": 124.94}, "sites": [["Sr", "4e", 0.259, 0.0357, 0.7507], ["Tb", "2a", 0, 0, 0], ["Ru", "2d", 0.5, 0, 0.5], ["O", "4e", 0.1931, 0.019, 0.2677], ["O", "4e", 0.2703, 0.698, 0.0386], ["O", "4e", 0.3459, 0.23, 0.0408]], "relaxed_in": "r²SCAN", "starting_structure": "a measured one from the Crystallography Open Database"}, "values": {"mean_charges_e": {"Sr": 1.62, "Tb": 2.14, "Ru": 2.15, "O": -1.26}, "mean_basin_volumes_Å3": {"Sr": 16.5, "Tb": 13.3, "Ru": 9.7, "O": 13.6}}, "ground_state": {"method": "r²SCAN", "program": "our DFT code", "energy_above_hull_meV_per_atom": 0, "magnetic_order_without_4f_moments": "antiferromagnetic"}, "notes_on_the_results": {"notes": ["The remaining notes are on the crystal's structure and ground state.", "Without a U, the gap in r²SCAN of a compound with moments on an open d shell can be several times too narrow.", "The ground state leaves out spin–orbit coupling, which is strong on Ru, and can change or remove the moments, and with them the order and any gap."]}, "run_times": {"this_property": ["Our DFT code, r²SCAN single point with Bader charges (20 atoms, 150 k-points, spin-polarised): 54 s on 16 vCPUs (AMD EPYC)."]}}